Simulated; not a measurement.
{"formula": "Hf3NiRhPdAl3", "space_group": "P-6", "property": "plasma frequency and Fermi velocity", "method": {"name": "r²SCAN", "program": "The DFT code and BoltzTraP2 26.3.1", "known_error": "In our tests on 28 metals, its plasma frequencies missed the measured ones by 13% in the median and were mostly too high, most of all in the magnets Fe and FeSn, at 1.7 and 2.6 times the measured."}, "notes": ["BoltzTraP2 interpolated the bands from 406 irreducible k-points. The sums over the Fermi surface are at 300 K, without spin–orbit coupling. The plasma frequency is Drude's, unscreened. All electrons are taken to have one mean free path λ, which isn't calculated. Correlations that make electrons heavier are left out."], "caution": "Some of these results are doubtful; see the notes after them.", "values": {"plasma_frequency_eV": 3.23, "rms_fermi_velocity_1e5_m_per_s": 4.8, "resistivity_times_mean_free_path_1e-16_ohm_m2": 24.6, "lowest_plasma_frequency_eV": 1.25, "highest_plasma_frequency_eV": 5.31, "resistivity_times_mean_free_path_along_best_axis_1e-16_ohm_m2": 9.7, "resistivity_times_mean_free_path_along_worst_axis_1e-16_ohm_m2": 107}, "structure": {"cell": {"a": 7.143, "c": 3.364}, "sites": [["Hf", "3j", 0.0086, 0.4025, 0], ["Ni", "1a", 0, 0, 0], ["Rh", "1d", "1/3", "2/3", 0.5], ["Pd", "1f", "2/3", "1/3", 0.5], ["Al", "3k", 0.2496, 0.2467, 0.5]], "relaxed_in": "r²SCAN", "starting_structure": "a calculated one from the Open Quantum Materials Database"}, "ground_state": {"method": "r²SCAN", "program": "dft", "energy_above_hull_meV_per_atom": 0, "magnetic_order": "none"}, "notes_on_the_results": {"notes": ["The plasma frequency is 1.25 eV in the ab plane and 5.31 along c, with a root mean square of 3.23. On their own k-mesh, these sums have 0.29 states per eV and atom at the Fermi level.", "The resistivity times λ is 107 × 10⁻¹⁶ Ω m² in the ab plane and 9.70 along c, with a harmonic mean of 24.6.", "Its free electrons move almost only along one direction. Such a metal often opens a gap by a Peierls distortion, which needs a larger cell or less symmetry than the relaxation allows."]}, "run_times": {"this_property": ["r²SCAN single point with band energies (9 atoms, 432 k-points, bands at 72 k-points): 29 s on 4 vCPUs (AMD EPYC).", "r²SCAN single point with band energies, 4 runs (9 atoms, 432 k-points): from 15 s (bands at 165 k-points) to 23 s (bands at 320 k-points) on 16 vCPUs (AMD EPYC), summing to 76 s.", "BoltzTraP2, band interpolation and Boltzmann transport, 3 runs (9 atoms, 5 bands): from 3 s (72 irreducible k-points) to 4 s (406 irreducible k-points) on 4 vCPUs (AMD EPYC), summing to 10 s.", "Together these used 23 vCPU-minutes."]}}